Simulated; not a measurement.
{"formula": "KNaTiBr6", "space_group": "P312", "property": "orbital make-up of the electronic states", "method": {"name": "r²SCAN+rVV10, with Löwdin's projections of the states", "program": "our DFT code", "known_error": "In our tests on 61 crystals, our DFT code and VASP agreed within 0.05 eV on a centre and 1 point on a share nine times in ten, but another choice of orbitals often changes a share by 10 to 60% of itself, and typically moves a centre by 0.1 eV, or by 0.3 for an early metal's d and 0.7 for a metal's p."}, "notes": ["Our DFT code projects the states on free atoms' orbitals, made orthogonal by Löwdin's method, and our own script averages over energy, so counts and shares are approximate.", "A shell's centre is the mean energy of the middle 80% of its filled states, over all its element's atoms, and its marks are the means around their 10% and 90% points. Its count includes its share of the bonds, so a formally empty shell has one too.", "Energies are from the valence-band top, and states are counted down to −17 eV. A shell may have gaps between its marks, so its centre is a mean and needn't be a level. Weight in a distant band can pull a mark far out, and the centre too.", "The shares of the highest filled and the lowest empty state are means over any states that are degenerate with them. Those within 0.3 eV can differ, since a flatter band nearby can outweigh that state.", "The rest of the states lies in shells that aren't named, such as most elements' outer s, or in no orbital, as between the atoms. Most metals' empty p shells aren't projected on, so their neighbours' counts and shares take in part of that weight.", "These states are calculated without spin–orbit coupling, which would split Br 4p.", "The remaining notes are on the crystal's structure and ground state.", "The gap of a halide in r²SCAN+rVV10 is typically 25 to 35% too narrow, by our tests."], "values": {"filled_shells": {"K 3p": {"electrons_per_atom": 6.0, "centre_eV": -11.87, "lower_mark_eV": -11.9, "upper_mark_eV": -11.9}, "Ti 3d": {"electrons_per_atom": 2.5, "centre_eV": null, "lower_mark_eV": null, "upper_mark_eV": -1.6}, "Br 4p": {"electrons_per_atom": 5.5, "centre_eV": -1.31, "lower_mark_eV": -2.6, "upper_mark_eV": -0.1}}, "shares_within_0.3_eV_of_the_valence_band_top_percent": {"Br 4p": 99, "the rest": 1}, "shares_within_0.3_eV_of_the_conduction_band_bottom_percent": {"Ti 3d": 82, "Br 4p": 16, "the rest": 2}, "shares_of_the_highest_filled_state_percent": {"Br 4p": 99}, "shares_of_the_lowest_empty_state_percent": {"Ti 3d": 85, "Br 4p": 12, "the rest": 3}}, "structure": {"cell": {"a": 7.142, "c": 6.602}, "sites": [["K", "1a", 0, 0, 0], ["Na", "1d", "1/3", "2/3", 0.5], ["Ti", "1f", "2/3", "1/3", 0.5], ["Br", "6l", 0.3889, 0.0398, 0.7229]], "relaxed_in": "r²SCAN+rVV10", "starting_structure": "a calculated one from the Alexandria database"}, "ground_state": {"method": "r²SCAN+rVV10", "program": "our DFT code", "energy_above_hull_meV_per_atom": 50, "magnetic_order": "none"}, "notes_on_the_results": {"notes": ["Part of Ti 3d lies far down, among the s bands, which pull its lower mark down to −5.8 eV, and can pull its centre too, which comes out at −2.27 eV, so neither is given as a value.", "The highest energy at which K 3p holds most of the states is −11.85 eV, and the next band begins 8.45 eV above that."]}, "run_times": {"this_property": ["Our DFT code, r²SCAN+rVV10 single point with density of states (9 atoms, 4×4×4 k-mesh, 9×9×9 k-mesh for the density of states): 25 s on 16 vCPUs (Intel Xeon)."]}}